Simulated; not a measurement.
{"material": "TiGe₂ on 4H-SiC(0001)", "family": "contacts to silicon carbide", "design": {"semiconductor": "4H-SiC", "face": "(0001)", "contact": "TiGe2"}, "name": "TiGe₂ on 4H-SiC(0001)", "semiconductor": "4H-SiC", "semiconductor_face": "(0001)", "contact": "TiGe2", "contact_structure": "C54", "contact_space_group": "Fddd", "spin": "none, so any magnetic order is left out", "terminating_element": null, "segregated_element": null, "method": "Periodic cells of alternating semiconductor and contact, each with two interfaces and its own orientation of the contact, which takes the strain. The learned potential PET-MAD chose each cell's endings and arrangement. Our DFT code then relaxed all but the semiconductor's middle in r²SCAN (PAW, 480 eV). A barrier joins r²SCAN's Fermi level to the bulk's HSE06 band edges through the electrostatic potential in that middle, with spin–orbit coupling in the valence edge. It is the named face's, and the interface energy is the mean of that face's and the opposite one's. The interface energy is against the bulk semiconductor and the strained contact, whose strain energy is the learned potential's, at the chemical potentials given, which are in the middle of any range that is left free, and against the pure element for any added atoms. That with no reservoir has each cell at the potentials that favour it least, of those that the two crystals allow. A relaxation has settled once its forces are under 0.12 eV/Å and the next step promises under 0.03 eV, or once they are under 0.35 eV/Å and two steps have gained under 0.03 eV.", "check_against_measurements": {"summary": "This method failed its comparison with measurements on such contacts. Against 8 published barriers of cleanly laid or reacted contacts on bare 6H-SiC, it was 0.39 eV off (root mean square), and 0.18 eV too high on average. Seven more, on oxygen-covered 3C-SiC, were 0.71 eV too low. Over all 15, the difference between two contacts was 0.51 eV off, which is worse than the 0.41 eV of predicting none, and had the right sign in only 12 of 23 pairs that differ by 0.2 eV or more. Most compounds, and interface energies, are unchecked. The calculated gaps are 0.11 to 0.14 eV under the measured ones in Hara's thesis (Kyoto University). So these values are this method's, and aren't known to be a real contact's.", "properties": {}}, "notes": ["with one cell, the barrier is that of the arrangement found, and another search could give a different one", "on this polar face the barrier is rough, as the potential's slope in the semiconductor's middle is followed in a straight line to the face", "every interface is clean and at 0 K; the search lets the outer 3 to 4 Å of each crystal mix, which for a reactive metal can take up most or all of the contact, as that may be only 11 Å thick", "the search is short and can miss the lowest arrangement, and the barriers have no image lowering or band bending", "the k-mesh is shifted to leave out the zone's centre, so states at a band's very edge aren't sampled; a negative barrier means that the Fermi level lies in the band, and its size is rough", "VASP supplied the band edges' small steps from the k-mesh to the true extrema, and the spin–orbit shift", "the search could add or remove outer atoms, so the element that meets the contact needn't be the one that usually ends this face"], "electron_barrier_eV": 1.39, "hole_barrier_eV": 1.74, "hse06_band_gap_eV": 3.14, "interface_energy_J_per_m2": 1.47, "interface_energy_with_no_reservoir_J_per_m2": 2.05, "values_are": "means over the cells", "cells_without_a_result": 0, "barrier_standard_error_eV": 0.27, "barrier_standard_error_is": "from the 0.27 eV by which such a contact's cells usually scatter", "chemical_potentials_against_the_elements_eV": {"Si": -0.36, "C": -0.36, "Ti": -0.6, "Ge": -0.3}, "cells": [{"contact_face": "(011)", "contact_strains_percent": [5.8, 0.2], "area_angstrom2": 32.8, "formula": "C36Ge16Si36Ti12", "electron_barrier_eV": 1.39, "hole_barrier_eV": 1.74, "interface_energy_J_per_m2": 1.47, "rough_electron_barrier_at_the_opposite_face_eV": 0.4, "k_mesh": [6, 4, 1], "largest_force_eV_per_angstrom": 0.078, "relaxation_settled": true, "thickest_mixed_layer_angstrom": 0.0, "contact_atoms": 28, "contact_atoms_over_3.6_angstrom_from_the_semiconductors": 19, "structure_from_the_learned_potential": {"lattice_angstrom": [[0.0, 5.327, 0.0], [-6.152, 0.0, 0.0], [1.221, 1.41, 36.847]], "species": ["Ti", "Ti", "Ge", "Ge", "Ge", "Ge", "Ti", "Ti", "Ti", "Ti", "C", "C", "C", "C", "Si", "Si", "Si", "Si", "C", "C", "C", "C", "Si", "Si", "Si", "Si", "C", "C", "C", "C", "Si", "Si", "Si", "Si", "C", "C", "C", "C", "Si", "Si", "Si", "Si", "C", "C", "C", "C", "Si", "Si", "Si", "Si", "C", "C", "C", "C", "Si", "Si", "Si", "Si", "C", "C", "C", "C", "Si", "Si", "Si", "Si", "C", "C", "C", "C", "Si", "Si", "Si", "Si", "C", "C", "C", "C", "Si", "Si", "Si", "Si", "Ti", "Ti", "Ge", "Ge", "Ge", "Ge", "Ti", "Ti", "Ge", "Ge", "Ge", "Ge", "Ti", "Ti", "Ge", "Ge", "Ge", "Ge"], "cartesian_positions_angstrom": [[-1.496, 1.329, -15.736], [-4.574, 0.45, -15.732], [-0.096, 4.848, -14.019], [-3.164, 2.221, -13.996], [-2.991, 4.847, -13.96], [-6.09, 2.222, -13.921], [-4.615, 0.864, -12.1], [-1.544, 0.856, -12.09], [-3.068, 3.526, -11.797], [-6.153, 3.557, -11.793], [-4.614, 2.646, -10.417], [-6.152, 0.009, -10.413], [-3.076, 0.005, -10.414], [-1.537, 2.647, -10.413], [-6.151, 1.752, -9.746], [-3.075, 1.75, -9.744], [-4.612, 4.455, -9.744], [-1.538, 4.455, -9.74], [-4.614, 4.437, -7.875], [-3.076, 1.774, -7.872], [-6.152, 1.774, -7.873], [-1.539, 4.437, -7.873], [-6.152, 3.548, -7.234], [-3.076, 3.548, -7.234], [-1.538, 0.887, -7.231], [-4.614, 0.887, -7.232], [-6.151, 3.551, -5.354], [-1.537, 0.887, -5.352], [-3.076, 3.551, -5.354], [-4.613, 0.887, -5.353], [-4.613, 4.438, -4.718], [-6.151, 1.775, -4.718], [-1.538, 4.438, -4.718], [-3.076, 1.775, -4.718], [-4.614, 4.44, -2.836], [-6.152, 1.776, -2.836], [-1.538, 4.44, -2.836], [-3.076, 1.776, -2.836], [-3.076, 5.327, -2.205], [-4.614, 2.664, -2.205], [0.0, 0.0, -2.205], [-1.538, 2.664, -2.205], [-3.076, 5.327, -0.312], [-4.614, 2.664, -0.312], [0.0, 0.0, -0.312], [-1.538, 2.664, -0.312], [-4.614, 4.44, 0.312], [-6.152, 1.776, 0.312], [-1.538, 4.44, 0.312], [-3.076, 1.776, 0.312], [-4.614, 4.44, 2.199], [-6.152, 1.776, 2.199], [-1.538, 4.44, 2.199], [-3.076, 1.776, 2.199], [-6.152, 3.552, 2.83], [-1.538, 0.888, 2.83], [-3.076, 3.552, 2.83], [-4.614, 0.888, 2.83], [-6.152, 3.553, 4.734], [-1.536, 0.888, 4.726], [-3.076, 3.554, 4.732], [-4.612, 0.888, 4.726], [-4.614, 4.444, 5.351], [-6.15, 1.773, 5.344], [-1.539, 4.444, 5.353], [-3.073, 1.775, 5.341], [-3.07, 1.775, 7.232], [-6.147, 1.769, 7.238], [-4.617, 4.447, 7.253], [-1.542, 4.448, 7.257], [-4.609, 2.661, 7.849], [-1.528, 2.662, 7.853], [-3.084, 0.013, 7.879], [-0.004, 5.329, 7.889], [-4.596, 2.661, 9.726], [-1.518, 2.662, 9.74], [-3.102, 0.029, 9.802], [-0.013, 0.013, 9.825], [-1.587, 4.427, 10.352], [-4.616, 4.403, 10.376], [-3.055, 1.845, 10.396], [-6.119, 1.815, 10.438], [-3.183, 0.14, 12.288], [-0.103, 4.437, 12.345], [-2.397, 2.846, 12.9], [-5.495, 1.697, 12.898], [-1.274, 0.38, 14.16], [-4.314, 4.194, 14.176], [-0.285, 2.952, 15.095], [-3.363, 1.63, 15.104], [-5.317, 0.334, 16.222], [-2.242, 4.235, 16.23], [-1.334, 1.602, 17.084], [-4.414, 2.971, 17.091], [-0.181, 4.287, 18.213], [-3.261, 0.304, 18.211], [-2.213, 3.012, 19.177], [-5.292, 1.578, 19.182], [-4.325, 4.273, 20.19], [-1.255, 0.318, 20.183]]}, "structure_relaxed_in_r2scan": {"lattice_angstrom": [[0.0, 5.327, 0.0], [-6.152, 0.0, 0.0], [1.137, 1.334, 36.936]], "species": ["Ti", "Ti", "Ge", "Ge", "Ge", "Ge", "Ti", "Ti", "Ti", "Ti", "C", "C", "C", "C", "Si", "Si", "Si", "Si", "C", "C", "C", "C", "Si", "Si", "Si", "Si", "C", "C", "C", "C", "Si", "Si", "Si", "Si", "C", "C", "C", "C", "Si", "Si", "Si", "Si", "C", "C", "C", "C", "Si", "Si", "Si", "Si", "C", "C", "C", "C", "Si", "Si", "Si", "Si", "C", "C", "C", "C", "Si", "Si", "Si", "Si", "C", "C", "C", "C", "Si", "Si", "Si", "Si", "C", "C", "C", "C", "Si", "Si", "Si", "Si", "Ti", "Ti", "Ge", "Ge", "Ge", "Ge", "Ti", "Ti", "Ge", "Ge", "Ge", "Ge", "Ti", "Ti", "Ge", "Ge", "Ge", "Ge"], "cartesian_positions_angstrom": [[-1.48, 1.319, -15.762], [-4.548, 0.28, -15.786], [-0.085, 4.896, -14.006], [-3.152, 2.2, -14.022], [-2.939, 4.877, -13.964], [-6.042, 2.212, -13.962], [-4.624, 0.845, -12.038], [-1.551, 0.843, -12.049], [-3.076, 3.541, -11.813], [-6.148, 3.572, -11.805], [-4.618, 2.642, -10.391], [-6.155, 0.016, -10.412], [-3.075, 0.015, -10.412], [-1.543, 2.649, -10.393], [-6.156, 1.762, -9.753], [-3.078, 1.76, -9.751], [-4.612, 4.452, -9.769], [-1.542, 4.456, -9.761], [-4.615, 4.441, -7.883], [-3.078, 1.776, -7.869], [-6.154, 1.776, -7.87], [-1.539, 4.441, -7.879], [-6.153, 3.55, -7.245], [-3.078, 3.55, -7.244], [-1.54, 0.89, -7.238], [-4.616, 0.889, -7.24], [-6.152, 3.551, -5.353], [-1.539, 0.886, -5.349], [-3.077, 3.551, -5.353], [-4.615, 0.885, -5.35], [-4.615, 4.439, -4.72], [-6.152, 1.775, -4.721], [-1.539, 4.439, -4.72], [-3.077, 1.775, -4.721], [-4.614, 4.44, -2.836], [-6.152, 1.776, -2.836], [-1.538, 4.44, -2.836], [-3.076, 1.776, -2.836], [-3.076, 5.327, -2.205], [-4.614, 2.664, -2.205], [0.0, 0.0, -2.205], [-1.538, 2.664, -2.205], [-3.076, 5.327, -0.312], [-4.614, 2.664, -0.312], [0.0, 0.0, -0.312], [-1.538, 2.664, -0.312], [-4.614, 4.44, 0.312], [-6.152, 1.776, 0.312], [-1.538, 4.44, 0.312], [-3.076, 1.776, 0.312], [-4.614, 4.44, 2.199], [-6.152, 1.776, 2.199], [-1.538, 4.44, 2.199], [-3.076, 1.776, 2.199], [-6.152, 3.552, 2.83], [-1.538, 0.888, 2.83], [-3.076, 3.552, 2.83], [-4.614, 0.888, 2.83], [-6.149, 3.574, 4.722], [-1.534, 0.903, 4.717], [-3.073, 3.565, 4.723], [-4.609, 0.904, 4.718], [-4.606, 4.462, 5.353], [-6.148, 1.8, 5.34], [-1.54, 4.462, 5.357], [-3.07, 1.789, 5.352], [-3.063, 1.8, 7.241], [-6.143, 1.82, 7.213], [-4.602, 4.477, 7.24], [-1.541, 4.479, 7.249], [-4.601, 2.697, 7.858], [-1.524, 2.7, 7.869], [-3.077, 0.04, 7.913], [0.007, 5.379, 7.848], [-4.591, 2.707, 9.734], [-1.514, 2.717, 9.761], [-3.085, 0.057, 9.861], [0.007, 0.091, 9.713], [-1.489, 4.505, 10.404], [-4.683, 4.455, 10.419], [-3.06, 1.88, 10.438], [-6.113, 1.839, 10.416], [-3.195, 0.006, 12.344], [-0.17, 3.898, 12.594], [-2.467, 2.617, 13.023], [-5.498, 1.327, 12.913], [-1.274, 0.108, 14.266], [-4.282, 4.013, 14.32], [-0.3, 2.724, 15.164], [-3.371, 1.404, 15.204], [-5.359, 0.136, 16.264], [-2.3, 4.043, 16.278], [-1.347, 1.413, 17.204], [-4.432, 2.772, 17.204], [-0.25, 4.113, 18.275], [-3.326, 0.117, 18.3], [-2.288, 2.829, 19.235], [-5.408, 1.357, 19.258], [-4.432, 4.036, 20.203], [-1.362, 0.108, 20.274]]}}], "notes_on_the_results": {"notes": ["the search could add or remove atoms at the chemical potentials given, as if from a reservoir, and the interface energy includes what that gained; had the two crystals been their only source, with pure elements left over, the same cells would give 2.05 J/m², or less if those elements reacted in turn"]}, "run_times": ["structure search with the learned potential PET-MAD, 4 runs (77 to 187 atoms): 301 to 1,112 s each on 16 vCPUs (AMD EPYC, Intel Xeon).", "r²SCAN relaxation in our DFT code (100 atoms): 103 s on 16 vCPUs (AMD EPYC).", "r²SCAN single point in our DFT code (100 atoms): 187 s on 16 vCPUs (AMD EPYC)."]}